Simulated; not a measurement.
{"material": "Ta(110) on In₂O₃(01−12) (corundum structure)", "family": "metal films on ceramics with which they would react", "design": {"metal": "Ta(110)", "substrate": "rh-In2O3(01-12)"}, "interface": "Ta(110) on In₂O₃(01−12) (corundum structure)", "metal_structure": "bcc", "model": "A clean film on a clean face, at 0 K. It is strained to a common cell with at least six of its atoms to a layer, and never to a smaller one or a multiple of that, even where the two lattices match, so it usually meets the face at many different sites. The work of adhesion is the work to part them, or twice the metal's surface energy if that is less. The contact angle follows from it by the Young–Dupré equation.", "method": "r²SCAN+rVV10 with PAW at 450 eV, in the DFT code. The learned potential PET-MAD searched for the face's reconstruction and the film's placing, and DFT relaxed the lowest that it found, with the ceramic's lower half held and the film's outer layers rigid. There is no dipole correction. Each material's crystal and surface energy, and an insulator's band edges, were calculated once beforehand, and aren't among this design's timed runs.", "check_against_measurements": {"summary": "This method failed its check. On 45 pairs that would react, changes in the work of adhesion were 1.3 J/m² from those of liquid drops, mostly read at second hand, where 0.45 was allowed and predicting none gives 0.94. Under half of the large changes had the right sign. The drops' works were divided by 0.78, for temperature. A real drop lies on the products of its reaction, while this film lies on the unreacted crystal. The angle was not scored, and the height and any barrier are unchecked.", "properties": {}}, "warnings": ["A barrier below about 1 eV may be no barrier at all, since r²SCAN's Fermi level stops near its own conduction edge, which lies up to 0.8 eV below HSE06's."], "caution": "Some of these results are doubtful; see the notes after them.", "work_of_adhesion_J_per_m2": 3.81, "work_to_part_J_per_m2": 3.81, "work_to_part_before_sides_relax_J_per_m2": 8.07, "work_to_part_by_PET_MAD_J_per_m2": 3.36, "given_back_as_sides_relax_J_per_m2": {"film": 0.2, "ceramic": 4.06}, "contact_angle_degrees": 71, "metal_surface_energy_J_per_m2": 2.86, "ceramic_surface_energy_mean_of_both_faces_J_per_m2": 1.52, "first_layer_above_highest_ceramic_atom_angstrom": 1.14, "first_layer_to_nearest_ceramic_atom": {"Ta–O": {"least_angstrom": 1.95, "mean_angstrom": 2.07, "film_atoms": 12, "film_atoms_near_the_least": 12, "near_means_within_angstrom": 0.35}, "Ta–In": {"least_angstrom": 2.85, "mean_angstrom": 3.05, "film_atoms": 12, "film_atoms_near_the_least": 10, "near_means_within_angstrom": 0.35}}, "in_the_top_angstrom_of_a_cell_of_the_bare_face": "2 O and 2 In", "area_angstrom2": 95.3, "film_principal_strains": [0.0215, 0.0123], "angle_as_laid_between_film_shortest_in_plane_bond_and_face_shortest_repeat_degrees": 19.3, "k_mesh": [5, 2, 1], "electron_barrier_with_HSE06_edges_eV": -1.04, "ceramic_HSE06_gap_on_its_mesh_eV": 2.8, "barrier_range_over_the_middle_atoms_eV": 1.09, "barrier_definition": "The bulk's HSE06 conduction edge, lined up on the electrostatic potential at the slab's middle atoms, less the slab's r²SCAN+rVV10 Fermi level. The range is the span of those atoms' line-ups. That span is between single sites of a thin, relaxed slab, and isn't the mean's error. In 173 test designs the innermost atoms alone moved the mean by at most about 0.25 eV.", "bulk_HSE06_and_r2SCAN_edges_seconds_on_16_CPUs": 55, "structure_relaxed_by_PET_MAD": {"cell_angstrom": [[0.0, 5.778, 0.0], [-16.492, 0.0, 0.0], [0.0, 0.0, 30.639]], "elements": ["O", "O", "O", "O", "O", "O", "In", "In", "In", "In", "In", "In", "O", "O", "O", "O", "O", "O", "In", "In", "In", "In", "In", "In", "O", "O", "O", "O", "O", "O", "O", "O", "O", "O", "O", "O", "In", "In", "In", "In", "In", "In", "O", "O", "O", "O", "O", "O", "In", "In", "In", "In", "In", "In", "O", "O", "O", "O", "O", "O", "O", "O", "O", "O", "O", "O", "In", "In", "In", "In", "In", "In", "O", "O", "O", "O", "O", "O", "In", "In", "In", "In", "In", "In", "O", "O", "O", "O", "O", "O", "Ta", "Ta", "Ta", "Ta", "Ta", "Ta", "Ta", "Ta", "Ta", "Ta", "Ta", "Ta", "Ta", "Ta", "Ta", "Ta", "Ta", "Ta", "Ta", "Ta", "Ta", "Ta", "Ta", "Ta", "Ta", "Ta", "Ta", "Ta", "Ta", "Ta", "Ta", "Ta", "Ta", "Ta", "Ta", "Ta", "Ta", "Ta", "Ta", "Ta", "Ta", "Ta", "Ta", "Ta", "Ta", "Ta", "Ta", "Ta"], "positions_angstrom": [[-9.067, 4.714, 5.5], [-3.57, 4.714, 5.5], [-14.564, 4.714, 5.5], [-10.177, 1.825, 5.5], [-4.679, 1.825, 5.5], [-15.674, 1.825, 5.5], [-8.369, 0.891, 5.866], [-2.872, 0.891, 5.866], [-13.867, 0.891, 5.866], [-10.874, 3.78, 5.866], [-5.377, 3.78, 5.866], [-16.372, 3.78, 5.866], [-6.613, 5.388, 6.536], [-1.116, 5.388, 6.536], [-12.11, 5.388, 6.536], [-7.133, 2.499, 6.536], [-1.636, 2.499, 6.536], [-12.63, 2.499, 6.536], [-8.23, 4.092, 7.462], [-2.733, 4.092, 7.462], [-13.728, 4.092, 7.462], [-11.013, 1.202, 7.462], [-5.516, 1.202, 7.462], [-0.019, 1.202, 7.462], [-9.07, 0.398, 7.88], [-3.573, 0.398, 7.88], [-14.567, 0.398, 7.88], [-10.173, 3.287, 7.88], [-4.676, 3.287, 7.88], [-15.671, 3.287, 7.88], [-6.321, 1.434, 9.427], [-0.824, 1.434, 9.427], [-11.818, 1.434, 9.427], [-7.424, 4.324, 9.427], [-1.926, 4.324, 9.427], [-12.921, 4.324, 9.427], [-10.994, 3.504, 9.801], [-5.497, 3.504, 9.801], [0.0, 3.504, 9.801], [-8.248, 0.615, 9.801], [-2.75, 0.615, 9.801], [-13.745, 0.615, 9.801], [-9.366, 2.204, 10.639], [-3.868, 2.204, 10.639], [-14.863, 2.204, 10.639], [-9.875, 5.093, 10.639], [-4.378, 5.093, 10.639], [-15.372, 5.093, 10.639], [-10.979, 0.913, 11.467], [-5.492, 0.897, 11.45], [0.019, 0.931, 11.483], [-8.248, 3.776, 11.431], [-2.759, 3.802, 11.49], [-13.766, 3.802, 11.452], [-6.348, 2.915, 11.817], [-0.827, 2.97, 11.853], [-11.85, 2.947, 11.787], [-7.394, 0.014, 11.799], [-1.909, 0.073, 11.783], [-12.892, 0.055, 11.793], [-9.114, 4.023, 13.497], [-3.651, 4.085, 13.576], [-14.53, 4.093, 13.531], [-10.137, 1.189, 13.514], [-4.684, 1.144, 13.526], [-15.664, 1.21, 13.572], [-8.246, 0.248, 13.676], [-2.722, 0.491, 13.64], [-13.74, 0.366, 13.665], [-11.08, 3.329, 13.665], [-5.548, 3.157, 13.731], [-0.002, 3.33, 13.773], [-6.78, 4.622, 14.615], [-1.21, 4.977, 14.464], [-12.151, 4.924, 14.591], [-7.049, 1.729, 14.564], [-1.642, 2.057, 14.589], [-12.599, 1.96, 14.485], [-8.364, 3.155, 15.485], [-2.626, 3.729, 15.592], [-13.626, 3.456, 15.578], [-11.082, 0.77, 15.591], [-5.608, 0.342, 15.592], [-16.67, 0.735, 15.621], [-8.18, 5.16, 17.077], [-2.688, 6.998, 17.051], [-13.736, 5.993, 17.062], [-11.028, 4.13, 17.054], [-5.58, 3.214, 17.01], [-15.857, 3.183, 15.908], [-26.648, 8.254, 18.003], [-23.788, 9.192, 18.211], [-26.415, 5.373, 18.185], [-23.73, 6.346, 18.349], [-21.064, 7.314, 18.073], [-18.312, 8.307, 18.309], [-15.652, 9.076, 17.849], [-21.031, 10.181, 18.224], [-18.366, 5.439, 18.115], [-15.48, 6.164, 18.204], [-29.274, 7.254, 18.267], [-29.289, 10.109, 18.184], [-27.956, 9.106, 20.476], [-25.205, 10.124, 20.5], [-27.958, 6.212, 20.46], [-25.229, 7.244, 20.442], [-22.445, 8.18, 20.482], [-19.705, 9.152, 20.475], [-16.957, 10.103, 20.417], [-22.439, 5.275, 20.479], [-19.683, 6.264, 20.465], [-16.958, 7.2, 20.458], [-14.222, 8.148, 20.435], [-14.206, 5.262, 20.51], [-26.589, 8.158, 22.809], [-23.841, 9.121, 22.809], [-26.589, 5.269, 22.809], [-23.841, 6.232, 22.809], [-21.092, 7.195, 22.809], [-18.344, 8.158, 22.809], [-15.595, 9.121, 22.809], [-21.092, 10.084, 22.809], [-18.344, 5.269, 22.809], [-15.595, 6.232, 22.809], [-29.338, 7.195, 22.809], [-29.338, 10.084, 22.809], [-27.964, 9.121, 25.139], [-25.215, 10.084, 25.139], [-27.964, 6.232, 25.139], [-25.215, 7.195, 25.139], [-22.466, 8.158, 25.139], [-19.718, 9.121, 25.139], [-16.969, 10.084, 25.139], [-22.466, 5.269, 25.139], [-19.718, 6.232, 25.139], [-16.969, 7.195, 25.139], [-14.22, 8.158, 25.139], [-14.22, 5.269, 25.139]]}, "structure_relaxed_by_DFT": {"cell_angstrom": [[0.0, 5.778, 0.0], [-16.492, 0.0, 0.0], [0.0, 0.0, 30.639]], "elements": ["O", "O", "O", "O", "O", "O", "In", "In", "In", "In", "In", "In", "O", "O", "O", "O", "O", "O", "In", "In", "In", "In", "In", "In", "O", "O", "O", "O", "O", "O", "O", "O", "O", "O", "O", "O", "In", "In", "In", "In", "In", "In", "O", "O", "O", "O", "O", "O", "In", "In", "In", "In", "In", "In", "O", "O", "O", "O", "O", "O", "O", "O", "O", "O", "O", "O", "In", "In", "In", "In", "In", "In", "O", "O", "O", "O", "O", "O", "In", "In", "In", "In", "In", "In", "O", "O", "O", "O", "O", "O", "Ta", "Ta", "Ta", "Ta", "Ta", "Ta", "Ta", "Ta", "Ta", "Ta", "Ta", "Ta", "Ta", "Ta", "Ta", "Ta", "Ta", "Ta", "Ta", "Ta", "Ta", "Ta", "Ta", "Ta", "Ta", "Ta", "Ta", "Ta", "Ta", "Ta", "Ta", "Ta", "Ta", "Ta", "Ta", "Ta", "Ta", "Ta", "Ta", "Ta", "Ta", "Ta", "Ta", "Ta", "Ta", "Ta", "Ta", "Ta"], "positions_angstrom": [[-9.067, 4.714, 5.5], [-3.57, 4.714, 5.5], [-14.564, 4.714, 5.5], [-10.177, 1.825, 5.5], [-4.679, 1.825, 5.5], [-15.674, 1.825, 5.5], [-8.369, 0.891, 5.866], [-2.872, 0.891, 5.866], [-13.867, 0.891, 5.866], [-10.874, 3.78, 5.866], [-5.377, 3.78, 5.866], [-16.372, 3.78, 5.866], [-6.613, 5.388, 6.536], [-1.116, 5.388, 6.536], [-12.11, 5.388, 6.536], [-7.133, 2.499, 6.536], [-1.636, 2.499, 6.536], [-12.63, 2.499, 6.536], [-8.23, 4.092, 7.462], [-2.733, 4.092, 7.462], [-13.728, 4.092, 7.462], [-11.013, 1.202, 7.462], [-5.516, 1.202, 7.462], [-0.019, 1.202, 7.462], [-9.07, 0.398, 7.88], [-3.573, 0.398, 7.88], [-14.567, 0.398, 7.88], [-10.173, 3.287, 7.88], [-4.676, 3.287, 7.88], [-15.671, 3.287, 7.88], [-6.321, 1.434, 9.427], [-0.824, 1.434, 9.427], [-11.818, 1.434, 9.427], [-7.424, 4.324, 9.427], [-1.926, 4.324, 9.427], [-12.921, 4.324, 9.427], [-10.994, 3.504, 9.801], [-5.497, 3.504, 9.801], [0.0, 3.504, 9.801], [-8.248, 0.615, 9.801], [-2.75, 0.615, 9.801], [-13.745, 0.615, 9.801], [-9.366, 2.204, 10.639], [-3.868, 2.204, 10.639], [-14.863, 2.204, 10.639], [-9.875, 5.093, 10.639], [-4.378, 5.093, 10.639], [-15.372, 5.093, 10.639], [-10.975, 0.911, 11.483], [-5.49, 0.898, 11.465], [0.022, 0.932, 11.497], [-8.248, 3.778, 11.449], [-2.762, 3.802, 11.505], [-13.769, 3.803, 11.464], [-6.338, 2.928, 11.815], [-0.821, 2.981, 11.842], [-11.847, 2.957, 11.778], [-7.402, 0.033, 11.794], [-1.911, 0.088, 11.775], [-12.898, 0.069, 11.785], [-9.108, 4.021, 13.508], [-3.643, 4.092, 13.563], [-14.529, 4.102, 13.521], [-10.137, 1.19, 13.528], [-4.686, 1.144, 13.542], [-15.666, 1.214, 13.572], [-8.24, 0.25, 13.684], [-2.723, 0.487, 13.636], [-13.741, 0.366, 13.665], [-11.075, 3.327, 13.655], [-5.541, 3.16, 13.738], [0.003, 3.337, 13.769], [-6.764, 4.639, 14.6], [-1.219, 4.979, 14.465], [-12.153, 4.928, 14.578], [-7.046, 1.733, 14.585], [-1.641, 2.068, 14.582], [-12.604, 1.966, 14.485], [-8.344, 3.178, 15.482], [-2.632, 3.723, 15.578], [-13.604, 3.465, 15.59], [-11.114, 0.763, 15.585], [-5.604, 0.346, 15.585], [-16.674, 0.732, 15.601], [-8.204, 5.258, 16.982], [-2.718, 6.975, 16.988], [-13.72, 6.025, 16.973], [-10.983, 4.19, 16.969], [-5.552, 3.207, 16.911], [-15.834, 3.224, 15.904], [-26.621, 8.33, 18.01], [-23.764, 9.303, 18.153], [-26.425, 5.425, 18.161], [-23.749, 6.447, 18.284], [-21.038, 7.346, 18.062], [-18.289, 8.301, 18.247], [-15.647, 9.148, 17.841], [-21.029, 10.199, 18.17], [-18.356, 5.424, 18.095], [-15.46, 6.216, 18.19], [-29.269, 7.307, 18.21], [-29.254, 10.159, 18.15], [-27.943, 9.154, 20.412], [-25.183, 10.144, 20.46], [-27.946, 6.272, 20.434], [-25.246, 7.274, 20.405], [-22.454, 8.219, 20.411], [-19.69, 9.174, 20.437], [-16.956, 10.122, 20.373], [-22.439, 5.33, 20.443], [-19.694, 6.278, 20.423], [-16.939, 7.229, 20.421], [-14.224, 8.191, 20.405], [-14.205, 5.302, 20.471], [-26.597, 8.171, 22.707], [-23.848, 9.134, 22.707], [-26.597, 5.282, 22.707], [-23.848, 6.245, 22.707], [-21.099, 7.208, 22.707], [-18.351, 8.171, 22.707], [-15.602, 9.134, 22.707], [-21.099, 10.097, 22.707], [-18.351, 5.282, 22.707], [-15.602, 6.245, 22.707], [-29.345, 7.208, 22.707], [-29.345, 10.097, 22.707], [-27.971, 9.134, 25.037], [-25.222, 10.097, 25.037], [-27.971, 6.245, 25.037], [-25.222, 7.208, 25.037], [-22.474, 8.171, 25.037], [-19.725, 9.134, 25.037], [-16.976, 10.097, 25.037], [-22.474, 5.282, 25.037], [-19.725, 6.245, 25.037], [-16.976, 7.208, 25.037], [-14.228, 8.171, 25.037], [-14.228, 5.282, 25.037]]}, "notes_on_the_results": {"known_limit": "The size of a negative barrier is unsure. Such a value says only that this method finds no barrier, with r²SCAN+rVV10's Fermi level above even HSE06's bulk conduction edge. Electrons can then enter the ceramic and bend its bands over 1 to 3 nm, so the value depends on the depth at which it's read, which here is the middle of a thin slab. On TiO₂ and titanates, and less so on NaTaO₃ and WO₃, a negative value may come more from the line-up than from bending, as it depends on which atoms place the edge. Which atoms place the edge correctly wasn't established.", "warnings": ["This interface has reacted: the film has pulled 4 O out of place, breaking each one's shortest bond to the ceramic. So these works are not those of an intact interface.", "The ceramic's top, from which the height is taken, is at its highest O, and 1.22 Å above the bare face's. Of the atoms in its outer 1 Å, 6 of 6 O have risen by 0.13 to 1.22 Å and 5 of 6 In have risen by 0.17 to 0.20 Å. The rest have kept their heights within 0.1 Å.", "The ceramic itself would cleave for less than the work of adhesion, at 3.04 J/m².", "In every placing that PET-MAD tried, some atom left its layer, so this interface is not abrupt.", "By PET-MAD's energies of known phases, these two would react, by 0.59 eV an atom. This is their contact before any new phase has grown."]}, "run_times": ["search of a film's placings with PET-MAD (138 atoms): 152 s on 16 vCPUs (Intel Xeon).", "r²SCAN+rVV10 relaxation of a slab, 6 runs (48 to 138 atoms): 65 to 2,294 s each on 16 vCPUs (AMD EPYC, Intel Xeon).", "r²SCAN+rVV10 levels of a slab (138 atoms): 160 s on 16 vCPUs (Intel Xeon)."]}